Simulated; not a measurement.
{"formula": "Ba6Te3SeS2", "space_group": "C2/m", "property": "self-trapping of a carrier as a small polaron", "of": {"carrier": "electron"}, "method": {"name": "r²SCAN+rVV10 supercell at one k-point, searched from several distortions in PBEsol, with the carrier's self-interaction avoided by taking its energy from an orbital of the distorted, neutral cell and its forces from a run with a twentieth of it", "program": "VASP 6.6.1, with our DFT code for the permittivities", "known_error": "In 34 cases in oxides and halides, of which only three were free holes, it agreed with measurement on whether a carrier traps itself."}, "notes": ["A starting distortion around a single atom was calculated for Ba, and for no other element.", "Only a few of the crystal's bonds and sites were distorted, so a trap elsewhere isn't ruled out.", "The values leave out spin–orbit coupling.", "The remaining notes are on the crystal's structure and ground state.", "The gap in r²SCAN+rVV10 is typically 20 to 30% too narrow, by our tests.", "With spin–orbit coupling a gap in r²SCAN+rVV10 is usually too narrow, so it needn't be nearer the real one than the gap without."], "structure": {"cell": {"a": 8.233, "b": 14.259, "c": 8.277, "beta": 109.37}, "sites": [["Ba", "4i", 0.2376, 0, 0.729], ["Ba", "8j", 0.246, 0.3306, 0.73], ["Te", "2a", 0, 0, 0], ["Te", "4g", 0, 0.3351, 0], ["Se", "2d", 0, 0.5, 0.5], ["S", "4h", 0, 0.167, 0.5]], "relaxed_in": "r²SCAN+rVV10", "starting_structure": "a calculated one from the Alexandria database"}, "values": {"trapping_energy_eV": 0.0}, "ground_state": {"method": "r²SCAN+rVV10", "program": "our DFT code", "energy_above_hull_meV_per_atom": 26, "magnetic_order": "none"}, "notes_on_the_results": {"notes": ["The supercell has 48 atoms, and its images lie 12.6 Å apart. In that cell, at one mean-value k-point, away from Γ, VASP relaxed two starting distortions with PBEsol, in which none bound the electron, and then the likeliest of them with r²SCAN+rVV10. In r²SCAN+rVV10, at that k-point, the undistorted cell's lowest empty orbital is 89% on Ba and 7% on Te, counting only what lies within spheres about the atoms, which would miss much of it if it is s-like.", "No self-trapped electron was found. From the likeliest starting structure it spread too far to count as localised in both functionals, even when the forces that it exerts on the atoms were artificially increased. So the trapping energy is given as 0. A large polaron, wider than the cell, isn't ruled out."]}, "run_times": {"this_property": ["Our DFT code, r²SCAN single point, 2 runs (12 atoms): 15 s (3×3×3 k-mesh) and 36 s (100 k-points) on 4 vCPUs (AMD EPYC).", "Our DFT code, r²SCAN single point with band energies, 3 runs (12 atoms, 3×3×3 k-mesh): from 11 s (bands at 47 k-points) to 21 s (bands at 75 k-points) on 16 vCPUs (AMD EPYC), summing to 43 s.", "Our DFT code, r²SCAN DFPT Γ-point phonons, permittivity and Born charges with their ground state (12 atoms, 32 k-points, further k-points of its own for the field's response): 98 s on 16 vCPUs (Intel Xeon)."]}}